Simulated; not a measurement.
{"formula": "AgNi2S4", "space_group": "Fd-3m", "property": "orbital make-up of the electronic states", "method": {"name": "r²SCAN, with Löwdin's projections of the states", "program": "our DFT code", "known_error": "In our tests on 61 crystals, our DFT code and VASP agreed within 0.05 eV on a centre and 1 point on a share nine times in ten, but another choice of orbitals often changes a share by 10 to 60% of itself, and typically moves a centre by 0.1 eV, or by 0.3 for an early metal's d and 0.7 for a metal's p."}, "notes": ["Our DFT code projects the states on free atoms' orbitals, made orthogonal by Löwdin's method, and our own script averages over energy, so counts and shares are approximate.", "A shell's centre is the mean energy of the middle 80% of its filled states, over all its element's atoms, and its marks are the means around their 10% and 90% points. Its count includes its share of the bonds, so a formally empty shell has one too.", "Energies are from the Fermi level, and states are counted down to −12 eV, or −17 for S 3p. A shell may have gaps between its marks, so its centre is a mean and needn't be a level. Weight in a distant band can pull a mark far out, and the centre too.", "Densities of states are of both spins, and are converged to about 5%, except beside narrow peaks and in dips. Those at the Fermi level are averaged over about 0.1 eV, so beside a steep edge they take in its tail.", "The rest of the states lies in shells that aren't named, such as most elements' outer s, or in no orbital, as between the atoms. Most metals' empty p shells aren't projected on, so their neighbours' counts and shares take in part of that weight.", "The remaining notes are on the crystal's structure and ground state.", "Without a U, r²SCAN can turn an insulating sulfide or selenide with moments into a metal, as r²SCAN did GaV₄S₈ in our tests, though most such metals had no gap in HSE06 either.", "r²SCAN can give a metal moments that are too large, or that the real one lacks, and can choose the wrong order."], "caution": "The crystal's structure or ground state is in some doubt; see the notes after the results.", "structure": {"origin_choice": 2, "cell": {"a": 9.837}, "sites": [["Ag", "8a", 0.125, 0.125, 0.125], ["Ni", "16d", 0.5, 0.5, 0.5], ["S", "32e", 0.2673, 0.2673, 0.2673]], "relaxed_in": "r²SCAN", "starting_structure": "a calculated one from the Alexandria database"}, "values": {"filled_shells": {"Ag 4d": {"electrons_per_atom": 9.6, "centre_eV": -4.48, "lower_mark_eV": -6.0, "upper_mark_eV": -2.5}, "Ni 3d": {"electrons_per_atom": 8.5, "centre_eV": -3.05, "lower_mark_eV": -5.1, "upper_mark_eV": -1.7}, "S 3p": {"electrons_per_atom": 4.6, "centre_eV": -4.09, "lower_mark_eV": -6.6, "upper_mark_eV": -1.1}}, "states_at_the_fermi_level_per_eV_per_atom": 0.38, "mean_states_per_eV_per_atom_in_ranges_from_the_fermi_level": {"−1.5 to 0 eV": 0.39, "−0.3 to 0 eV": 0.36, "0 to 0.3 eV": 0.51, "0 to 1.5 eV": 0.67}, "shares_at_the_fermi_level_percent": {"S 3p": 59, "Ni 3d": 31, "Ag 4d": 4, "the rest": 6}, "states_at_the_fermi_level_per_eV_per_atom_of_its_element": {"Ag 4d": 0.11, "Ni 3d": 0.41, "S 3p": 0.39}}, "ground_state": {"method": "r²SCAN", "program": "our DFT code", "energy_above_hull_meV_per_atom": 58, "magnetic_order": "ferromagnetic"}, "notes_on_the_results": {"notes": ["Within 1.5 eV of the Fermi level the density of states, per eV and atom and averaged over about 0.1 eV, is highest (0.99) at +0.80 eV. It stays above half of that from +0.12 to +1.18 eV. Within 1.5 eV of the Fermi level it is lowest (0.27) at the upper end of that range.", "The remaining notes are on the crystal's structure and ground state.", "The Ni ions lie on a symmetry axis and, by a rough count from the net moment, may have their d level partly filled, and no run started from a Jahn–Teller distortion that alternates from ion to ion. So r²SCAN could have missed a gap that needs such a distortion, or an order of the orbitals or charges."]}, "run_times": {"this_property": ["Our DFT code, r²SCAN single point with density of states (14 atoms, 6×6×6 k-mesh, 12×12×12 k-mesh for the density of states, spin-polarised): 29 s on 16 vCPUs (AMD EPYC)."]}}